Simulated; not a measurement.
{"formula": "La3RuSi2", "space_group": "Pnma", "property": "electric field gradients and quadrupole couplings", "method": {"name": "r²SCAN", "program": "dft", "known_error": "In our tests on 74 crystals, 83 quadrupole couplings of various elements lay typically 10% from the measured ones, and within 25% four times in five, though small ones can be far off."}, "notes": ["The gradients are for atoms at rest. Vzz is the tensor's principal value of largest size. A coupling is the size of eQVzz/h, for the isotope's tabulated quadrupole moment Q (Stone, IAEA, INDC(NDS)-0833, 2021). A site's number counts its element's sites in the structure's order."], "caution": "Some of these results are doubtful; see the notes after them.", "structure": {"cell": {"a": 12.241, "b": 4.417, "c": 11.545}, "sites": [["La", "4c", 0.0637, 0.25, 0.1168], ["La", "4c", 0.2138, 0.25, 0.7902], ["La", "4c", 0.3824, 0.25, 0.0502], ["Ru", "4c", 0.1229, 0.25, 0.3434], ["Si", "4c", 0.2909, 0.25, 0.4788], ["Si", "4c", 0.4716, 0.25, 0.8102]], "relaxed_in": "r²SCAN", "starting_structure": "a calculated one from the Alexandria database"}, "values": {"sites": {"La1": {"Vzz_1e21_V_per_m2": 16.1, "asymmetry": 0.42, "Vzz_axis": "at 24° to its shortest bond (to Ru)", "isotope": "139La", "quadrupole_coupling_size_MHz": 80.2, "highest_NQR_line_MHz": 16.9}, "La2": {"Vzz_1e21_V_per_m2": -10.4, "asymmetry": 0.28, "Vzz_axis": "towards a neighbouring Si", "isotope": "139La", "quadrupole_coupling_size_MHz": 51.6, "highest_NQR_line_MHz": 11.0}, "La3": {"Vzz_1e21_V_per_m2": 20.4, "asymmetry": 0.25, "Vzz_axis": "at 16° to its shortest bond (to Si)", "isotope": "139La", "quadrupole_coupling_size_MHz": 101, "highest_NQR_line_MHz": 21.6}, "Ru": {"Vzz_1e21_V_per_m2": 16.9, "asymmetry": 0.42, "isotope": "101Ru", "quadrupole_coupling_size_MHz": 188, "highest_NQR_line_MHz": 54.7}, "Si1": {"Vzz_1e21_V_per_m2": -1.53, "asymmetry": 0.72}, "Si2": {"Vzz_1e21_V_per_m2": 0.8, "asymmetry": 0.02}}}, "ground_state": {"method": "r²SCAN", "program": "dft", "energy_above_hull_meV_per_atom": 44, "magnetic_order": "none"}, "notes_on_the_results": {"notes": ["At Ru, Si1 and Si2, a coarser mesh of k-points may change the gradient by up to a quarter, or by 0.04 × 10²¹ V/m² where it is small."]}, "run_times": {"this_property": ["r²SCAN single point with electric field gradients, 2 runs (24 atoms): 23 s (144 k-points) and 43 s (320 k-points) on 16 vCPUs (AMD EPYC)."]}}